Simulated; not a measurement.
{"material": "amorphous Hf₈₈Si₁₂ oxide", "nominal_atomic_percent": {"Hf": 29.33, "O": 66.67, "Si": 4.0}, "how_its_cells_were_made": "The learned potential PET-MAD-S 1.6 cooled 6 melts of about 99 atoms (starting temperature 4100 to 4500 K) at 91 to 99 K/ps, with its pressure corrected to DFT's, to 45% of their starting temperature, and then to 300 K in a few ps. VASP, in r²SCAN+rVV10 without spin, then relaxed each glass's atoms and volume at 0 K. Springs kept the hot anions from pairing. So fast a quench leaves more disorder than a real glass has, and the composition may really crystallise or unmix.", "cell": "Number 4 of 6. One cell's values scatter about the glass's.", "atoms_in_the_cell": {"Hf": 29, "O": 66, "Si": 4}, "structure": {"method": "A learned potential's quench, last relaxed in r²SCAN+rVV10 by our DFT code.", "cubic_cell_side_angstrom": 10.556, "positions_angstrom": {"Hf": [[7.01, 8.81, 8.36], [0.34, 6.07, 1.64], [4.46, 6.75, 6.35], [5.48, 6.29, 9.38], [2.62, 4.7, 4.47], [8.18, 2.15, 6.77], [7.46, 7.64, 4.09], [10.46, 6.93, 5.2], [4.87, 1.87, 1.85], [7.32, 0.25, 3.42], [4.93, 10.25, 5.63], [1.87, 0.88, 7.26], [4.9, 0.66, 8.84], [8.58, 6.32, 10.11], [6.95, 3.09, 9.54], [6.03, 8.85, 1.07], [2.55, 8.68, 3.96], [9.47, 1.8, 1.46], [9.67, 0.32, 8.99], [2.02, 1.25, 3.39], [7.65, 4.08, 2.31], [7.47, 5.34, 6.57], [3.66, 3.62, 7.74], [2.16, 1.04, 0.11], [10.08, 10.51, 5.11], [10.13, 9.2, 1.84], [2.93, 4.72, 0.76], [1.48, 6.18, 8.36], [2.68, 8.39, 0.07]], "O": [[5.47, 5.24, 7.47], [8.92, 9.23, 8.32], [10.45, 7.44, 3.02], [3.1, 1.87, 8.92], [9.37, 3.56, 6.0], [8.19, 0.91, 5.19], [0.38, 1.96, 4.55], [9.33, 0.3, 2.99], [1.75, 6.41, 0.12], [10.07, 5.13, 9.33], [1.74, 4.13, 9.02], [2.86, 8.15, 2.15], [9.98, 1.08, 7.03], [5.63, 1.93, 0.03], [5.74, 0.02, 2.08], [2.21, 2.72, 6.62], [2.08, 5.37, 2.59], [2.84, 5.48, 6.88], [1.18, 9.64, 0.71], [9.34, 3.48, 3.22], [4.63, 5.4, 1.6], [4.61, 7.67, 0.11], [5.21, 7.78, 7.95], [3.59, 10.19, 10.13], [0.57, 4.76, 4.69], [3.29, 2.8, 0.78], [3.3, 0.06, 4.42], [10.49, 2.28, 9.89], [7.69, 6.66, 8.16], [5.59, 3.46, 3.12], [6.84, 5.04, 10.28], [4.09, 8.45, 5.39], [5.6, 1.4, 4.57], [5.46, 2.52, 8.06], [7.42, 1.99, 2.37], [9.23, 0.09, 0.45], [7.99, 1.5, 8.74], [0.9, 9.86, 3.48], [6.89, 3.53, 5.47], [7.84, 8.88, 2.34], [6.22, 10.37, 7.29], [8.64, 6.07, 5.0], [5.54, 7.74, 2.78], [1.12, 0.18, 8.98], [3.73, 0.13, 7.2], [4.28, 5.92, 4.24], [7.11, 7.69, 10.3], [4.0, 4.96, 9.52], [2.44, 7.81, 8.67], [6.55, 9.37, 4.68], [0.73, 4.13, 0.86], [8.32, 3.19, 0.51], [8.9, 5.5, 1.45], [1.2, 9.99, 6.02], [6.36, 6.85, 5.63], [9.92, 7.58, 0.44], [6.78, 5.75, 3.14], [4.31, 3.66, 5.58], [9.22, 8.65, 5.0], [3.24, 0.67, 1.9], [2.9, 2.98, 3.52], [0.08, 6.72, 7.13], [7.85, 3.9, 7.94], [0.86, 1.57, 1.72], [1.89, 7.01, 4.87], [6.22, 9.94, 9.84]], "Si": [[5.18, 6.16, 2.89], [5.53, 3.04, 4.73], [10.19, 3.42, 4.63], [0.37, 3.83, 9.85]]}}, "density": {"method": "The volume that VASP's r²SCAN+rVV10 gave after the learned potential's quench.", "known_error": "It was 4% from the measured density (root mean square) in 45 oxide glasses and dense films.", "g_per_cm3": 8.96}, "thermal_conductivity": {"method": "Calculated by the harmonic theory of Allen and Feldman, in r²SCAN+rVV10 without spin, by our plane-wave PAW DFT code. That relaxed the cell's atoms again at its volume, to 0.003 eV/Å, and found its force constants by perturbation theory, at 500 eV and Γ. They were interpolated to 4×4×4 wavevectors, with the long-ranged forces of the Born charges. A mode's diffusivity sums its couplings to the others by the heat flux, and we gave that sum's delta function a Gaussian's standard deviation of 1.2 meV, which is four spacings of the lower half of the modes. The modes have Bose–Einstein statistics, and the structure is frozen at every temperature. Anharmonicity, the long free paths of sound waves, any electrons' heat and a film's interfaces are left out.", "known_error": "It usually reads low, and it failed its check on films. For about 55 bulk oxide glasses at room temperature, it gave a median 0.8 of the measured value, and 0.65 to 1.1 for eight in ten. About a quarter of those were measured as diffusivities, which we multiplied by our own heat capacities. For 19 oxide and nitride films the median was 0.8 too, but that range was 0.5 to 1.6, and it predicted the changes between one laboratory's films no better than assuming none. In–Zn and In–Ga–Zn oxides read 0.45 to 0.75, and no oxide of Hf or Zr could be checked. Other temperatures are nearly unchecked, and the cold values can be much lower still, as Si₃N₄'s was at 100 K.", "at_300_k_w_per_m_k": 0.804, "along_x_y_and_z_at_300_k_w_per_m_k": [0.821, 0.819, 0.774], "by_temperature_w_per_m_k": {"100 K": 0.389, "150 K": 0.541, "200 K": 0.657, "250 K": 0.743, "300 K": 0.804, "400 K": 0.882, "500 K": 0.926, "600 K": 0.952}}, "dielectric_response": {"method": "Perturbation theory in r²SCAN+rVV10 by our DFT code, on a shifted 2×2×2 mesh, with the ions' part from the harmonic modes at Γ. One soft mode can dominate that part in a cell.", "known_error": "These weren't themselves checked against measurements. In 356 oxide cells both constants were a median 2% above those of a method in VASP, whose static constant erred by about 25% against measured oxides. That one was 1.6 to 1.8 times too high for five of nine films with much La or Zr, and only 0.4 to 0.6 of the four highest measured constants, those of Nb₂O₅, SrTa₂O₆, LaLuO₃ and a bismuth borate.", "electronic_dielectric_constant": 4.27, "static_dielectric_constant": 18.3, "mean_born_charges_e": {"Hf": 5.02, "O": -2.42, "Si": 3.58}}, "run_times": ["r²SCAN+rVV10 relaxation, perturbation theory with a field and Allen–Feldman sums in our DFT code (99 atoms): 909 s on 16 vCPUs (AMD EPYC)."]}